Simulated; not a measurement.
{"formula": "CsHgPuS3", "space_group": "Cmcm", "property": "relaxed structure and formation energy", "method": {"name": "r²SCAN+rVV10", "program": "dft", "known_error": "On compounds of Pa to Cm in our tests, with or without rVV10, it missed over 50 measured formation enthalpies by 0.07 to 0.08 eV per atom and 147 volumes by 2.2% on average."}, "notes": ["A learned potential took the relaxation's first steps, and DFT finished it. No distortion of lower symmetry was looked for, except any that an order of spins or orbitals brings, so the crystal may be unstable against one.", "The values with spin–orbit coupling rest on a further run, with no atom moved and the spins started along c. All the others leave it out. With Pa to Cm we haven't tested the coupling's effect on the formation energy against measurement, and it can differ much between functionals and between programs.", "The hull is built from a list of measured and predicted phases of these elements, in the same method. Most of those were relaxed by a learned potential and then loosely by DFT, which in a few left the potential's cell as it was.", "In our tests the cohesive energies of Th to Cm missed by up to 1 eV per atom.", "The density takes Pu's mass number as 244.", "A label such as S1 counts that element's sites, in the structure's order.", "Our list of phases has no other structure of this formula, so none was compared.", "A partly filled 5f shell has several states in r²SCAN, and a calculation can end in one that is up to 0.1 eV per atom above the lowest, with another gap and another ranking of the magnetic orders.", "The moments on plutonium are the spins alone, without the orbital moment, which opposes the spin and is usually as large or larger. The real moments on plutonium, and their order, may be quite different, or they may vanish. With five 5f electrons plutonium's real moment is about 1 μB at most, and with six it is zero, so a larger spin here doesn't mean a larger real moment.", "Plutonium has no stable isotope, so this crystal is radioactive.", "r²SCAN+rVV10 can choose the wrong magnetic order, or give one to a crystal that really has none."], "caution": "Some of these results are doubtful; see the notes after them.", "structure": {"cell": {"a": 4.195, "b": 15.277, "c": 10.82}, "sites": [["Cs", "4c", 0, 0.2627, 0.25], ["Hg", "4c", 0, 0.5524, 0.25], ["Pu", "4a", 0, 0, 0], ["S", "4c", 0, 0.9441, 0.25], ["S", "8f", 0, 0.3795, 0.5432]], "relaxed_in": "r²SCAN+rVV10", "before_relaxation": {"source": "a calculated one from the Alexandria database", "space_group": "Cmcm", "cell": {"a": 4.242, "b": 15.742, "c": 10.802}, "sites": [["Cs", "4c", 0, 0.2658, 0.25], ["Hg", "4c", 0, 0.5527, 0.25], ["Pu", "4a", 0, 0, 0], ["S", "4c", 0, 0.9468, 0.25], ["S", "8f", 0, 0.3842, 0.5392]]}}, "values": {"formation_energy_eV_per_atom": -1.408, "energy_above_hull_meV_per_atom": 0, "cohesive_energy_eV_per_atom": 3.82, "band_gap_eV": 0.63, "gap_is_direct": false, "least_direct_gap_eV": 0.76, "density_g_per_cm3": 6.45, "volume_Å3_per_atom": 28.89, "magnetic_order": "ferromagnetic", "kind_of_order_is_decided_in_this_method": false, "net_moment_μB_per_formula_unit": 5.0, "formation_energy_with_spin_orbit_eV_per_atom": -1.4, "band_gap_with_spin_orbit_eV": 0.61, "dimensions_of_bonding": 3, "is_polar": false, "nearest_neighbours_Å": {"Hg–S": 2.47, "Pu–S": 2.83, "Cs–S": 3.48}, "neighbours": {"Cs": "8 S (2 at 3.48, 2 at 3.64 and 4 at 3.76 Å)", "Hg": "4 S (2 at 2.47 and 2 at 2.67 Å) [HgS₄ tetrahedron, angles 103 to 130°]", "Pu": "6 S (4 at 2.83 and 2 at 2.84 Å) [PuS₆ octahedron, angles 84 to 96°]", "S1": "2 Hg at 2.67 Å, 2 Pu at 2.84 Å and 2 Cs at 3.48 Å", "S2": "1 Hg at 2.47 Å, 2 Pu at 2.83 Å and 3 Cs (1 at 3.64 and 2 at 3.76 Å)"}, "shortest_distances_of_other_pairs_Å": {"Hg–Pu": 3.52, "Cs–Hg": 3.84}, "lowest_mixture_of_other_formulas": [{"formula": "Cs2Hg3S4", "space_group": "Ibam", "share_of_atoms": 0.5, "formation_energy_eV_per_atom": -0.75, "structure_is_from": "the Materials Project"}, {"formula": "Pu2S3", "space_group": "Pnma", "share_of_atoms": 0.278, "formation_energy_eV_per_atom": -2.157, "structure_is_by_analogy": true}, {"formula": "CsPuS2", "space_group": "R-3m", "share_of_atoms": 0.222, "formation_energy_eV_per_atom": -1.953, "structure_is_by_analogy": true}], "energy_above_that_mixture_meV_per_atom": 0}, "notes_on_the_results": {"notes": ["Through its 4 S, Hg shares edges with 4 Pu, and corners with 2 Hg (Hg–S–Hg 103°). Through its 6 S, Pu shares edges with 4 Hg and 2 Pu, and corners with 2 Pu (Pu–S–Pu 145°). That count leaves out Cs.", "The formation energy is relative to bcc Cs, solid Hg, distorted δ-Pu (not its usual form, antiferromagnetic in r²SCAN+rVV10, unlike the real metal) and orthorhombic S₈.", "The magnetic order is undecided, since the lowest states are too close to rank with confidence.", "The band gap is indirect, from Γ to a point near k = (0.44, 0, 0). Both edges of the gap belong to the majority spin. The least direct gap within one spin lies at a point near k = (0.44, 0, 0). r²SCAN puts the filled 5f levels of plutonium too high and the empty ones too low, so the real gap may be much wider than r²SCAN's. Here k is in the reciprocal axes of the conventional cell.", "Spin–orbit coupling changes the gap by at most a third, and on average narrows the direct gaps by under a third of the least one, so the bands are taken not to be inverted by it."]}, "run_times": {"relaxation_and_ground_state": ["The learned potential PET-OMat, first guess at the structure, which DFT may not use (12 atoms): 10 s on 4 vCPUs (Intel Xeon).", "r²SCAN+rVV10 single point (12 atoms, 48 k-points, spin-polarised): 1.9 min on 4 vCPUs (Intel Xeon).", "r²SCAN+rVV10 single point, 14 runs (spin-polarised): from 19 s (12 atoms, 80 k-points, light settings) to 2.1 min (24 atoms, 60 k-points) on 16 vCPUs (Intel Xeon), summing to 13 min.", "r²SCAN+rVV10 relaxation (12 atoms, 81 k-points, spin-polarised, 8 steps): 4.2 min on 16 vCPUs (Intel Xeon).", "r²SCAN+rVV10 single point with band energies, 3 runs (12 atoms, spin-polarised): from 43 s (48 k-points, bands at 15 k-points) to 73 s (120 k-points, bands at 100 k-points) on 16 vCPUs (Intel Xeon), summing to 2.8 min.", "r²SCAN+rVV10+SOC single point with band energies, 2 runs (12 atoms, 48 k-points): 4.1 min (bands at 15 k-points) and 15 min (with a search for the band edges over many further k-points) on 16 vCPUs (Intel Xeon).", "Together these used 11 vCPU-hours."]}}